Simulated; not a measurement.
{"formula": "BaCaGe", "space_group": "P4/nmm", "property": "lattice thermal conductivity", "of": {"temperature_K": 600}, "method": {"name": "the phonons' Boltzmann equation with three-phonon, four-phonon and isotope scattering, and wave-like tunnelling between branches, on forces from r²SCAN", "program": "The DFT code, phono3py 4.13 and FourPhonon 1.3, with our own scripts for the force constants", "known_error": "In our test of r²SCAN near 300 K on 7 crystals with such strongly damped phonons, it was typically a factor of 1.4 from the measured value, and mostly too low."}, "notes": ["The crystal is taken as perfectly ordered, and any mixing of its elements on one kind of site, as in a solid solution, would usually lower the conductivity, and greatly if their masses differ widely.", "The conductivity is a mean over directions, for the perfect lattice as it is at 0 K, whether or not that survives to this temperature.", "The force constants were fitted to the forces in 108 randomly displaced supercells, without the long-range forces of Born charges, for which the crystal's gap in r²SCAN is too narrow.", "The strongest bonds set the cubic forces' share, which says little of a loosely held atom.", "The carriers' medians are weighted by the heat that each mode carries, and that of the free path needn't be the product of the other two. These medians follow whichever modes still carry the heat, so more scattering can raise them.", "Branches are counted from the lowest at each wavevector.", "The phonons' mesh has 2,025 wavevectors, and a listed mode's share of the heat is that of all its equivalent wavevectors together. The modes nearest Γ also stand for the longer waves that the mesh misses, so their shares, and those of the lowest frequencies, depend on the mesh. The four-phonon rates are sampled at random, so the lifetime and share of a mode that is scattered mostly that way can be far off.", "Tunnelling between branches is in the conductivity, and is left out of the shares of the heat and of the medians.", "Wavevectors q are in the reciprocal axes of the conventional cell."], "caution": "Some of these results are doubtful; see the notes after them.", "structure": {"origin_choice": 2, "cell": {"a": 5.08, "c": 7.917}, "sites": [["Ba", "2c", 0.25, 0.25, 0.3637], ["Ca", "2a", 0.75, 0.25, 0], ["Ge", "2c", 0.25, 0.25, 0.7824]], "relaxed_in": "r²SCAN", "starting_structure": "a calculated one from the Alexandria database"}, "values": {"conductivity_W_per_m_K": 0.85, "conductivity_by_axis_W_per_m_K": {"a": 1.0, "b": 1.0, "c": 0.54}, "isotopically_pure_conductivity_W_per_m_K": 0.86, "conductivity_in_100_nm_grains_W_per_m_K": 0.76, "conductivity_by_axis_within_one_100_nm_grain_W_per_m_K": {"a": 0.92, "b": 0.92, "c": 0.45}, "frequency_below_which_heat_is_carried_in_100_nm_grains_cm-1": {"50%": 67, "90%": 184}, "percent_of_heat_by_the_lowest_three_branches_in_100_nm_grains": 42, "lattice_thermal_diffusivity_mm2_per_s": 0.71, "isochoric_heat_capacity_MJ_per_m3_K": 1.21, "heat_carriers": {"median_free_path_nm": 2.1, "median_speed_km_per_s": 1.7, "median_lifetime_ps": 1.5, "percent_of_heat_capacity_that_carries_half_the_heat": 6.5}, "frequency_below_which_heat_is_carried_cm-1": {"50%": 56, "90%": 180}, "percent_of_heat_by_frequency_cm-1": {"0 to 20": 20, "20 to 40": 18, "40 to 60": 14, "60 to 80": 9, "80 to 100": 6, "100 to 120": 6, "120 to 140": 4, "140 to 160": 6, "160 to 180": 6, "180 to 200": 5, "over 200": 5}, "percent_of_heat_by_branch": {"1": 13, "2": 17, "3": 18, "4": 5, "5": 5, "6": 3, "7 to 18": 39}, "modes_that_carry_the_most_heat": [{"branch": 3, "at": "q = (1/15, 0, 0)", "equivalent_wavevectors": 4, "frequency_cm-1": 17, "speed_km_per_s": 3.6, "lifetime_ps": 23, "percent_of_heat": 3.0}, {"branch": 3, "at": "q = (0, 0, 1/9)", "equivalent_wavevectors": 2, "frequency_cm-1": 17, "speed_km_per_s": 3.7, "lifetime_ps": 40, "percent_of_heat": 2.9}, {"branch": 3, "at": "q = (1/15, 0, 1/9)", "equivalent_wavevectors": 8, "frequency_cm-1": 23, "speed_km_per_s": 3.4, "lifetime_ps": 12, "percent_of_heat": 2.5}, {"branch": 1, "at": "q = (1/15, 0, 0)", "equivalent_wavevectors": 4, "frequency_cm-1": 8, "speed_km_per_s": 2.0, "lifetime_ps": 62, "percent_of_heat": 2.3}, {"branch": 2, "at": "q = (1/15, 0, 1/9)", "equivalent_wavevectors": 8, "frequency_cm-1": 13, "speed_km_per_s": 1.9, "lifetime_ps": 26, "percent_of_heat": 1.7}, {"branch": 2, "at": "q = (1/15, 0, 0)", "equivalent_wavevectors": 4, "frequency_cm-1": 10, "speed_km_per_s": 2.3, "lifetime_ps": 34, "percent_of_heat": 1.6}, {"branch": 1, "at": "q = (1/15, 0, 1/9)", "equivalent_wavevectors": 8, "frequency_cm-1": 13, "speed_km_per_s": 2.0, "lifetime_ps": 19, "percent_of_heat": 1.3}, {"branch": 1, "at": "q = (1/15, 1/15, 1/9)", "equivalent_wavevectors": 8, "frequency_cm-1": 15, "speed_km_per_s": 1.8, "lifetime_ps": 21, "percent_of_heat": 1.1}], "heat_capacity_weighted_anharmonic_linewidth_percent_of_frequency": 6.2, "cubic_forces_at_classical_thermal_displacements_percent_of_harmonic": 25, "four_phonon_percent_of_heat_carrying_phonons_scattering": 27, "tunnelling_percent_of_conductivity": 14}, "ground_state": {"method": "r²SCAN", "program": "dft", "energy_above_hull_meV_per_atom": 0, "magnetic_order": "none"}, "notes_on_the_results": {"notes": ["The conductivity would be 38% higher without four-phonon scattering, and 1% lower in the relaxation-time approximation.", "Our own correction for the longest sound waves, which phono3py's mesh samples poorly, gives 7% of the conductivity.", "The grains' walls are taken to scatter every phonon. The conductivity in grains includes 0.12 W/(m K) of tunnelling, which was calculated again with the walls' scattering added to the modes' widths. The values by axis within one grain include tunnelling.", "Tunnelling isn't calculated again for the mean values without four-phonon scattering and with one isotope of each element, but is held at 0.12 W/(m K).", "By the fitted force constants, the lowest optical mode at Γ is 43 cm⁻¹, moving the atoms mostly perpendicular to c, with 45% of its kinetic energy on Ba, 41% on Ge and 14% on Ca; and the lowest mode of the waves that double the cell, at M, is 20 cm⁻¹, moving the atoms mostly perpendicular to c, with 90% of its kinetic energy on Ba. Under 40 cm⁻¹ the fit can be off by tens of cm⁻¹, and can hide a weak instability. A mode can be low because its atoms are heavy, so these shares needn't show which atom is held most loosely.", "At 600 K its phonons are strongly damped. Heat then also shifts their frequencies, which is left out, and can change the value by a third or more.", "A separate calculation of its harmonic spectrum, by frozen waves, found no imaginary mode at its own wavevectors.", "The remaining notes are on the crystal's structure and ground state.", "In r²SCAN, a gap as narrow as this crystal's is often half the real one, or less."]}, "run_times": {"this_property": ["Drawing of randomly displaced supercells: 1 s on 4 vCPUs (Intel Xeon).", "r²SCAN single point, 110 runs: from 9 s (18 atoms, 30 k-points) to 43 s (30 atoms, 32 k-points) on 16 vCPUs (AMD EPYC), summing to 36 min.", "r²SCAN single point, 2 runs (18 atoms, 25 k-points): 26 to 27 s each on 4 vCPUs (AMD EPYC).", "phono3py and FourPhonon, phonon Boltzmann transport with three-phonon scattering and randomly sampled four-phonon processes, after a fit of force constants to given forces (6 atoms, 2,025 three-phonon q-points): 4.5 min on 16 vCPUs (AMD EPYC).", "Together these used 11 vCPU-hours."]}}